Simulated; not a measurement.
{"formula": "HfZr2Ga", "space_group": "P4/mmm", "property": "plasma frequency and Fermi velocity", "method": {"name": "r²SCAN", "program": "The DFT code and BoltzTraP2 26.3.1", "known_error": "In our tests on 28 metals, its plasma frequencies missed the measured ones by 13% in the median and were mostly too high, most of all in the magnets Fe and FeSn, at 1.7 and 2.6 times the measured."}, "notes": ["BoltzTraP2 interpolated the bands from 576 irreducible k-points. The sums over the Fermi surface are at 300 K, without spin–orbit coupling. The plasma frequency is Drude's, unscreened. All electrons are taken to have one mean free path λ, which isn't calculated. Correlations that make electrons heavier are left out."], "values": {"plasma_frequency_eV": 4.05, "rms_fermi_velocity_1e5_m_per_s": 4.31, "resistivity_times_mean_free_path_1e-16_ohm_m2": 13.2, "lowest_plasma_frequency_eV": 3.87, "highest_plasma_frequency_eV": 4.13, "resistivity_times_mean_free_path_along_best_axis_1e-16_ohm_m2": 12.8, "resistivity_times_mean_free_path_along_worst_axis_1e-16_ohm_m2": 14.2}, "structure": {"cell": {"a": 4.331, "c": 4.321}, "sites": [["Hf", "1a", 0, 0, 0], ["Zr", "2e", 0, 0.5, 0.5], ["Ga", "1c", 0.5, 0.5, 0]], "relaxed_in": "r²SCAN", "starting_structure": "a calculated one from the Alexandria database"}, "ground_state": {"method": "r²SCAN", "program": "dft", "energy_above_hull_meV_per_atom": 83, "magnetic_order": "none"}, "notes_on_the_results": {"notes": ["The plasma frequency is 4.13 eV in the ab plane and 3.87 along c, with a root mean square of 4.05. On their own k-mesh, these sums have 0.69 states per eV and atom at the Fermi level.", "The resistivity times λ is 12.8 × 10⁻¹⁶ Ω m² in the ab plane and 14.2 along c, with a harmonic mean of 13.2."]}, "run_times": {"this_property": ["r²SCAN single point with band energies, 5 runs (4 atoms, 588 k-points): from 9 s (bands at 100 k-points) to 18 s (bands at 576 k-points) on 4 vCPUs (AMD EPYC), summing to 61 s.", "BoltzTraP2, band interpolation and Boltzmann transport, 3 runs (4 atoms, 4 bands): from 5 s (100 irreducible k-points) to 6 s (576 irreducible k-points) on 4 vCPUs (AMD EPYC), summing to 16 s.", "Together these used 5.1 vCPU-minutes."]}}